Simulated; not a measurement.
{"formula": "Cs2RaP2O6", "space_group": "R-3m", "property": "electric field gradients and quadrupole couplings", "method": {"name": "r²SCAN", "program": "dft", "known_error": "In our tests on 74 crystals, 83 quadrupole couplings of various elements lay typically 10% from the measured ones, and within 25% four times in five, though small ones can be far off."}, "notes": ["The gradients are for atoms at rest. Vzz is the tensor's principal value of largest size. A coupling is the size of eQVzz/h, for the isotope's tabulated quadrupole moment Q (Stone, IAEA, INDC(NDS)-0833, 2021).", "We haven't compared a gradient at Ra with measurement, so the known error doesn't cover it.", "The values leave out spin–orbit coupling.", "The remaining notes are on the crystal's structure and ground state.", "Nearly all the compounds of Ra from which the hull is built are copies of like elements' compounds, so a missing competing phase is likelier than usual.", "The gap in r²SCAN is typically 20 to 30% too narrow, by our tests."], "values": {"sites": {"Cs": {"Vzz_1e21_V_per_m2": 9.33, "asymmetry": 0.0, "isotope": "133Cs", "quadrupole_coupling_size_MHz": 0.774, "highest_NQR_line_MHz": 0.166}, "Ra": {"Vzz_1e21_V_per_m2": 2.72, "asymmetry": 0.0}, "P": {"Vzz_1e21_V_per_m2": -0.65, "asymmetry": 0.0}, "O": {"Vzz_1e21_V_per_m2": 7.2, "asymmetry": 0.25, "Vzz_axis": "towards a neighbouring P", "isotope": "17O", "quadrupole_coupling_size_MHz": 4.46, "highest_NQR_line_MHz": 1.32}}}, "structure": {"cell": {"a": 6.361, "c": 18.863}, "sites": [["Cs", "6c", 0, 0, 0.2255], ["Ra", "3a", 0, 0, 0], ["P", "6c", 0, 0, 0.4419], ["O", "18h", 0.1337, 0.8663, 0.5813]], "relaxed_in": "r²SCAN", "starting_structure": "a guess, made by putting other elements into another crystal's structure, with its cell estimated from like compounds, by learned potentials and a fit to DFT's volumes"}, "ground_state": {"method": "r²SCAN", "program": "dft", "energy_above_hull_meV_per_atom": 12, "magnetic_order": "none"}, "notes_on_the_results": {"notes": ["By Löwdin's projections, O's p orbital along the axis of Vzz holds 1.55 electrons, and the two across it 1.75 each on average. These counts move charge from anions to cations, so they compare only between sites with like neighbours, and to about 0.03 electron. In our tests such counts followed large changes of a gradient, but not always those of about 10%."]}, "run_times": {"this_property": ["r²SCAN single point with electric field gradients (11 atoms, 200 k-points): 14 s on 4 vCPUs (Intel Xeon).", "r²SCAN single point (11 atoms, 200 k-points): 23 s on 4 vCPUs (Intel Xeon).", "Together these used 2.5 vCPU-minutes."]}}